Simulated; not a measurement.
{"formula": "SbSAt", "space_group": "Pnma", "property": "electric field gradients and quadrupole couplings", "method": {"name": "r²SCAN+rVV10", "program": "dft", "known_error": "In our tests on 74 crystals, 83 quadrupole couplings of various elements lay typically 10% from the measured ones, and within 25% four times in five, though small ones can be far off."}, "notes": ["The gradients are for atoms at rest. Vzz is the tensor's principal value of largest size. A coupling is the size of eQVzz/h, for the isotope's tabulated quadrupole moment Q (Stone, IAEA, INDC(NDS)-0833, 2021).", "Spin–orbit coupling is left out, which can move the gradients at and beside Sb and At. In our tests it moved some heavy elements' by next to nothing, and Bi's in Bi₂Se₃ by over half.", "We haven't compared a gradient at At with measurement, so the known error doesn't cover it.", "The remaining notes are on the crystal's structure and ground state.", "Nearly all the compounds of At from which the hull is built are copies of like elements' compounds, so a missing competing phase is likelier than usual.", "Spin–orbit coupling, left out unless a result names it, is strong in At. In our r²SCAN tests it raised four astatides' formation energies by 0.2 eV per At atom, lowered KAtF₄'s by as much, and narrowed the astatides' gaps by up to 0.9 eV.", "The gap in r²SCAN+rVV10 is typically 20 to 30% too narrow, by our tests.", "With spin–orbit coupling a gap in r²SCAN+rVV10 is usually too narrow, so it needn't be nearer the real one than the gap without."], "caution": "Some of these results are doubtful; see the notes after them.", "values": {"sites": {"Sb": {"Vzz_1e21_V_per_m2": -18.2, "asymmetry": 0.03, "Vzz_axis": "towards a neighbouring S", "isotope": "121Sb", "quadrupole_coupling_size_MHz": 238, "highest_NQR_line_MHz": 71.5}, "S": {"Vzz_1e21_V_per_m2": -7.05, "asymmetry": 0.95, "isotope": "33S", "quadrupole_coupling_size_MHz": 11.8, "highest_NQR_line_MHz": 6.74}, "At": {"Vzz_1e21_V_per_m2": -74.8, "asymmetry": 0.55}}}, "structure": {"cell": {"a": 8.759, "b": 4.141, "c": 10.37}, "sites": [["Sb", "4c", 0.1155, 0.25, 0.1218], ["S", "4c", 0.3482, 0.25, 0.4556], ["At", "4c", 0.0081, 0.25, 0.6699]], "relaxed_in": "r²SCAN+rVV10", "starting_structure": "a guess, made by putting other elements into another crystal's structure, with its cell estimated from like compounds, by learned potentials and a fit to DFT's volumes"}, "ground_state": {"method": "r²SCAN+rVV10", "program": "dft", "energy_above_hull_meV_per_atom": 0, "magnetic_order": "none"}, "notes_on_the_results": {"notes": ["Among the atoms of Sb, Vzz lies along 2 different directions.", "By Löwdin's projections, Sb's p orbital along the axis of Vzz holds 0.88 electrons, and the two across it 0.79 each on average. These counts move charge from anions to cations, so they compare only between sites with like neighbours, and to about 0.03 electron. In our tests an imbalance of under 0.2 electron followed the gradient poorly.", "Where the asymmetry is near 1, Vzz's sign and axis say little."]}, "run_times": {"this_property": ["r²SCAN+rVV10 single point with electric field gradients (12 atoms, 108 k-points): 24 s on 4 vCPUs (Intel Xeon).", "r²SCAN+rVV10 single point (12 atoms, 108 k-points): 68 s on 4 vCPUs (Intel Xeon).", "Together these used 6.1 vCPU-minutes."]}}